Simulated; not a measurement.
{"formula": "Zr6IrP2", "space_group": "P-62m", "property": "electric field gradients and quadrupole couplings", "method": {"name": "r²SCAN", "program": "our DFT code", "known_error": "These runs use's own PAW data, which differ from the ground state's."}, "notes": ["The gradients are for atoms at rest. Vzz is the tensor's principal value of largest size. A coupling is the size of eQVzz/h, for the isotope's tabulated quadrupole moment Q (Stone, IAEA, INDC(NDS)-0833, 2021). A site's number counts its element's sites in the structure's order.", "Spin–orbit coupling is left out, which can move the gradients at and beside Ir. In our tests it moved some heavy elements' by next to nothing, and Bi's in Bi₂Se₃ by over half."], "caution": "Some of these results are doubtful; see the notes after them.", "values": {"sites": {"Zr1": {"Vzz_1e21_V_per_m2": -4.72, "asymmetry": 0.57, "isotope": "91Zr", "quadrupole_coupling_size_MHz": 20.1, "highest_NQR_line_MHz": 5.7}, "Zr2": {"Vzz_1e21_V_per_m2": -4.11, "asymmetry": 0.41, "isotope": "91Zr", "quadrupole_coupling_size_MHz": 17.5, "highest_NQR_line_MHz": 5.08}, "Ir": {"Vzz_1e21_V_per_m2": 38.0, "asymmetry": 0.0, "Vzz_axis": "along c", "isotope": "191Ir", "quadrupole_coupling_size_MHz": 751, "highest_NQR_line_MHz": 375}, "P": {"Vzz_1e21_V_per_m2": -0.05, "asymmetry": 0.0}}}, "structure": {"cell": {"a": 7.428, "c": 3.629}, "sites": [["Zr", "3f", 0.4171, 0, 0], ["Zr", "3g", 0.7395, 0, 0.5], ["Ir", "1a", 0, 0, 0], ["P", "2d", "1/3", "2/3", 0.5]], "relaxed_in": "r²SCAN", "starting_structure": "a calculated one from the Open Quantum Materials Database"}, "ground_state": {"method": "r²SCAN", "program": "our DFT code", "energy_above_hull_meV_per_atom": 67, "magnetic_order": "none"}, "repeats": [{"of": "a calculation of field gradients", "report": ["Electric field gradients at Ir, by VASP in r²SCAN, for the crystal at rest. Vzz is the tensor's principal value of largest size, in 10²¹ V/m², and η its asymmetry. C_Q is the size of eQVzz/h, for ¹⁹¹Ir, which has spin 3/2 and Q = +816 mb. Every atom is held where it was in our DFT code's calculation of the field gradients.", "Ir: Vzz = +39.9 along c and η = 0, so ¹⁹¹Ir has C_Q = 788 MHz and its NQR line at 394 MHz.", "Vzz at other sites: Zr1 −4.63, Zr2 −4.10, P −0.04.", "Spin–orbit coupling is left out, which can move the gradients at and beside Ir.", "The number of sites follows from the structure, which the repeat holds, so it isn't checked.", "In our repeats of about 150 crystals, VASP's gradients of over 10²¹ V/m² at Os to Hg differed in size from those of our DFT code by a median 19%, and were the larger four times in five."]}], "notes_on_the_results": {"notes": ["By Löwdin's projections in our DFT code, Ir's d orbitals hold 7.89 electrons, and dxy + dx²−y² − (dxz + dyz)/2 − dz² is +0.04, with z along the axis of Vzz. These counts move charge from anions to cations, so they compare only between sites with like neighbours, and to about 0.03 electron. A positive imbalance makes Vzz more positive, but uneven p orbitals, which aren't counted, often outweigh it.", "The gradient at Ir is less sure than the known error says.", "At Zr1, Zr2 and P, a coarser mesh of k-points may change the gradient by up to a quarter, or by 0.04 × 10²¹ V/m² where it is small."]}, "run_times": {"this_property": ["Our DFT code, r²SCAN single point with electric field gradients (9 atoms, 2,783 k-points): 41 s on 4 vCPUs (Intel Xeon).", "Our DFT code, r²SCAN single point with electric field gradients on a coarser k-mesh as a check (9 atoms, 1,458 k-points): 81 s on 4 vCPUs (Intel Xeon).", "Our DFT code, r²SCAN single point (9 atoms, 686 k-points): 21 s on 4 vCPUs (AMD EPYC).", "Together these used 9.5 vCPU-minutes."]}}